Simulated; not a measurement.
{"formula": "Ba3Mg7Zn2", "space_group": "R-3m", "property": "Bader charges", "method": {"name": "r²SCAN, with Bader's analysis of the density", "program": "our DFT code", "known_error": "In our tests on over 100 crystals, our DFT code's and VASP's mean charges of an element differed by 0.01 e in the median, and by about 0.3 e at most, in perchlorates, where our DFT code's match a calculation with all the electrons."}, "notes": ["Sites are numbered by element in the order of the structure's list, and are given only where an element's atoms differ by 0.05 e or more.", "A Bader charge is not an oxidation state: in a salt it's usually smaller, and in an alloy it also counts how the atoms share the space.", "Our own script averages the atoms' charges, and gives any maximum of the density on a bond between two like atoms of a non-metal or metalloid to those atoms.", "Electrons between the atoms, as in an electride, count as an atom's unless the density has a maximum there."], "values": {"mean_charges_e": {"Ba": 0.97, "Mg": 0.3, "Zn": -2.52}, "charges_of_unlike_sites_e": {"Ba1": 1.1, "Ba2": 0.9, "Mg1": -0.3, "Mg2": 0.41}, "mean_basin_volumes_Å3": {"Ba": 33.4, "Mg": 23.4, "Zn": 45.7}}, "structure": {"cell": {"a": 6.612, "c": 28.167}, "sites": [["Ba", "3a", 0, 0, 0], ["Ba", "6c", 0, 0, 0.1481], ["Mg", "3b", 0, 0, 0.5], ["Mg", "18h", 0.1626, 0.8374, 0.4056], ["Zn", "6c", 0, 0, 0.3315]], "relaxed_in": "r²SCAN", "starting_structure": "a calculated one from the Alexandria database"}, "ground_state": {"method": "r²SCAN", "program": "our DFT code", "energy_above_hull_meV_per_atom": 25, "magnetic_order": "none"}, "run_times": {"this_property": ["Our DFT code, r²SCAN single point with Bader charges (12 atoms, 256 k-points): 30 s on 4 vCPUs (AMD EPYC)."]}}